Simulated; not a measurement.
{"series": "One C atom in each repeat of the asymmetric 48.9° boundary (1 -4 0)/(-10 -2 7) (Σ51) of Mo (bcc)", "what_changes": "its site, of which the three lowest are chosen and the rest sampled", "about": "These values are gathered from the members' own records, and the series may have further members that aren't given here. A pair of members is compared in the methods that have both. The methods disagree on it if two put it in opposite orders, each by more than any stated margin, and it's otherwise too close to tell if one is within that margin. Signs are counted likewise. A percentage is null where the mean size is within the margin. Agreement between methods doesn't show that they're right.", "quantities": [{"quantity": "the added specific resistance at 300 K, in fΩ m²", "methods_and_checks": ["Plane-wave DFT, of one flat boundary in a small repeat, which r²SCAN relaxed from learned potentials' proposals. Clean, it has about 1.0 fΩ m² in r²SCAN. A resistance is from the Landauer transmission, and leaves out the perfect crystals' ballistic one. We found no usable measurement of what a known amount of an impurity adds to a boundary's resistance. On elemental metals' clean boundaries this method missed its lab check, as in earlier studies, since real polycrystals resisted up to several times as much. These energies haven't been compared with measurements."], "members": [{"member": "number 1 of a learned potential's 123 sites", "r²SCAN": -0.026, "PBEsol": -0.027, "LAK": -0.025}, {"member": "number 2 of a learned potential's 123 sites", "r²SCAN": -0.033, "PBEsol": -0.035, "LAK": -0.03}, {"member": "number 3 of a learned potential's 123 sites", "r²SCAN": 0.037, "PBEsol": 0.031, "LAK": 0.042}, {"member": "number 10 of a learned potential's 123 sites", "note": "The host has changed its form, which the added resistance includes. With the guests taken out again, r²SCAN relaxes it to 0.32 eV a repeat above the clean form, where it has 1.02 fΩ m² against the clean form's 1.02.", "r²SCAN": -0.011, "PBEsol": -0.016, "LAK": -0.009}, {"member": "number 24 of a learned potential's 123 sites", "r²SCAN": 0.014, "PBEsol": 0.009, "LAK": 0.015}, {"member": "number 37 of a learned potential's 123 sites", "note": "The host has changed its form, which the added resistance includes. With the guests taken out again, r²SCAN relaxes it to 0.80 eV a repeat above the clean form, where it has 0.97 fΩ m² against the clean form's 1.02.", "r²SCAN": -0.05, "PBEsol": -0.051, "LAK": -0.053}, {"member": "number 50 of a learned potential's 123 sites", "r²SCAN": 0.026, "PBEsol": 0.019, "LAK": 0.031}, {"member": "number 64 of a learned potential's 123 sites", "r²SCAN": 0.045, "PBEsol": 0.035, "LAK": 0.056}, {"member": "number 77 of a learned potential's 123 sites", "r²SCAN": 0.047, "PBEsol": 0.036, "LAK": 0.057}, {"member": "number 90 of a learned potential's 123 sites", "r²SCAN": 0.02, "PBEsol": 0.021, "LAK": 0.016}, {"member": "number 104 of a learned potential's 123 sites", "r²SCAN": -0.007, "PBEsol": -0.007, "LAK": -0.006}, {"member": "number 117 of a learned potential's 123 sites", "r²SCAN": 0.034, "PBEsol": 0.026, "LAK": 0.043}], "agreement": {"margin": 0.02, "all methods": {"on_each_member's_sign": {"agree": 7, "disagree": 0, "too_close_to_tell": 5}, "on_each_pair's_order": {"agree": 41, "disagree": 0, "too_close_to_tell": 25}}, "PBEsol against r²SCAN": {"on_each_member's_sign": {"agree": 7, "disagree": 0, "too_close_to_tell": 5}, "on_each_pair's_order": {"agree": 41, "disagree": 0, "too_close_to_tell": 25}, "mean_difference": -0.00458, "mean_absolute_difference_as_percent_of_the_mean_size": 16.3, "mean_absolute_difference_in_changes_between_members_as_percent_of_their_mean_size": 12.3}, "LAK against r²SCAN": {"on_each_member's_sign": {"agree": 8, "disagree": 0, "too_close_to_tell": 4}, "on_each_pair's_order": {"agree": 46, "disagree": 0, "too_close_to_tell": 20}, "mean_difference": 0.00342, "mean_absolute_difference_as_percent_of_the_mean_size": 15.7, "mean_absolute_difference_in_changes_between_members_as_percent_of_their_mean_size": 14.6}}}, {"quantity": "the segregation energy from the bulk, in eV for each guest, which favours the boundary if negative", "methods_and_checks": ["Plane-wave DFT, of one flat boundary in a small repeat, which r²SCAN relaxed from learned potentials' proposals. Clean, it has about 1.0 fΩ m² in r²SCAN. A resistance is from the Landauer transmission, and leaves out the perfect crystals' ballistic one. We found no usable measurement of what a known amount of an impurity adds to a boundary's resistance. On elemental metals' clean boundaries this method missed its lab check, as in earlier studies, since real polycrystals resisted up to several times as much. These energies haven't been compared with measurements."], "members": [{"member": "number 1 of a learned potential's 123 sites", "r²SCAN": -2.6, "PBEsol": -2.61, "RPBE": -2.38}, {"member": "number 2 of a learned potential's 123 sites", "r²SCAN": -2.22, "PBEsol": -2.26, "RPBE": -2.01}, {"member": "number 3 of a learned potential's 123 sites", "r²SCAN": -2.33, "PBEsol": -2.31, "RPBE": -2.13}, {"member": "number 10 of a learned potential's 123 sites", "note": "The host has changed its form, which the added resistance includes. With the guests taken out again, r²SCAN relaxes it to 0.32 eV a repeat above the clean form, where it has 1.02 fΩ m² against the clean form's 1.02.", "r²SCAN": -2.0, "PBEsol": -2.02, "RPBE": -1.83}, {"member": "number 24 of a learned potential's 123 sites", "r²SCAN": -1.83, "PBEsol": -1.8, "RPBE": -1.68}, {"member": "number 37 of a learned potential's 123 sites", "note": "The host has changed its form, which the added resistance includes. With the guests taken out again, r²SCAN relaxes it to 0.80 eV a repeat above the clean form, where it has 0.97 fΩ m² against the clean form's 1.02.", "r²SCAN": -1.44, "PBEsol": -1.41, "RPBE": -1.26}, {"member": "number 50 of a learned potential's 123 sites", "r²SCAN": -1.25, "PBEsol": -1.19, "RPBE": -1.1}, {"member": "number 64 of a learned potential's 123 sites", "r²SCAN": -0.96, "PBEsol": -0.91, "RPBE": -0.85}, {"member": "number 77 of a learned potential's 123 sites", "r²SCAN": -0.77, "PBEsol": -0.71, "RPBE": -0.7}, {"member": "number 90 of a learned potential's 123 sites", "r²SCAN": -0.38, "PBEsol": -0.41, "RPBE": -0.38}, {"member": "number 104 of a learned potential's 123 sites", "r²SCAN": -0.18, "PBEsol": -0.16, "RPBE": -0.14}, {"member": "number 117 of a learned potential's 123 sites", "r²SCAN": -0.07, "PBEsol": -0.08, "RPBE": -0.07}], "agreement": {"margin": 0.1, "all methods": {"on_each_member's_sign": {"agree": 11, "disagree": 0, "too_close_to_tell": 1}, "on_each_pair's_order": {"agree": 64, "disagree": 0, "too_close_to_tell": 2}}, "PBEsol against r²SCAN": {"on_each_member's_sign": {"agree": 11, "disagree": 0, "too_close_to_tell": 1}, "on_each_pair's_order": {"agree": 64, "disagree": 0, "too_close_to_tell": 2}, "mean_difference": 0.0133, "mean_absolute_difference_as_percent_of_the_mean_size": 2.4, "mean_absolute_difference_in_changes_between_members_as_percent_of_their_mean_size": 3.9}, "RPBE against r²SCAN": {"on_each_member's_sign": {"agree": 11, "disagree": 0, "too_close_to_tell": 1}, "on_each_pair's_order": {"agree": 65, "disagree": 0, "too_close_to_tell": 1}, "mean_difference": 0.125, "mean_absolute_difference_as_percent_of_the_mean_size": 9.4, "mean_absolute_difference_in_changes_between_members_as_percent_of_their_mean_size": 8.9}}}]}